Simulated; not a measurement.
{"material": "amorphous Si₀.₇Ba₀.₃O₁.₀₃N₀.₄₄ on monolayer MoSe₂", "family": "amorphous insulators on monolayer channels", "design": {"channel": "MoSe2", "host": "Si", "guest": "Ba", "share": 0.3, "nitrogen": 0.3}, "what": "one cell of amorphous Si₀.₇Ba₀.₃O₁.₀₃N₀.₄₄", "formula": "Ba14N20O48Si32", "method": "Quenched from the melt with the learned potential PET-MAD, which also gave the vibrations, and relaxed with its cell in r²SCAN (our DFT code). The gap with vibrations is from one snapshot, so its difference from the gap at rest is noisy. A gap is at Γ. It passes over one filled level for every 20 anions, and up to as many empty ones that are spread over fewer than ten atoms. The optical permittivity is from r²SCAN in VASP.", "check_against_measurements": {"summary": "This method failed its check, against 20 barriers for holes by photoemission on MoS₂ and WS₂ of one or more layers. A change of insulator was 1.31 eV off (root mean square), where 0.5 was allowed and predicting no change gives 1.28. The values were 1.0 eV off, and the worst, one each of TiO₂ and ZnO, 2.5 eV. Three changes of channel on silica were 0.95 eV off, against 0.57. Six conduction edges by internal photoemission were from 0.4 eV too low to 1.4 eV too high. These figures are from before hydrogen was tethered to the anions in the melt. The channel's gap, which the barrier for electrons subtracts, is unchecked, as are the density, the permittivity and the bonds.", "properties": {}}, "caveats": ["By our own rule, a cell is partly crystallised if its cations' strongest Bragg peak is over half a perfect crystal's. Glassy ones have 0.15 to 0.4 of it, and some lie between.", "The hybrid's gaps of these glasses can miss those of real films by about 2 eV either way. Silica's is 9.9 eV against a measured 8.9 (Afanas'ev and Stesmans, 2000)."], "quench_ps": 13.8, "partly_crystallised": false, "density_g_cm3": 3.43, "optical_permittivity_zz": 2.782, "gap_ev": {"r2scan": 3.325, "hse06": 4.055, "dielectric_dependent_pbe0": 5.655, "dielectric_dependent_pbe0_with_vibrations": 5.626}, "cations": {"Ba": {"anions_around": 5.786, "median_bond_angstrom": 2.8}, "Si": {"anions_around": 4.0, "median_bond_angstrom": 1.675}}, "largest_force_left_ev_angstrom": 0.049, "structure_from_learned_potential": {"lattice_angstrom": [[12.318, 0.0, 0.0], [0.0, 12.318, 0.0], [0.0, 0.0, 12.318]], "sites_fractional": [["O", 0.8146, 0.4921, 0.5621], ["Ba", 0.5373, 0.0942, 0.0835], ["N", 0.3353, 0.2504, 0.2685], ["O", 0.4645, 0.615, 0.0517], ["Si", 0.8269, 0.232, 0.086], ["O", 0.8207, 0.1814, 0.9559], ["Si", 0.7678, 0.9853, 0.68], ["Si", 0.8163, 0.3586, 0.5356], ["Si", 0.8737, 0.4971, 0.0884], ["O", 0.3325, 0.1187, 0.758], ["O", 0.314, 0.8248, 0.8766], ["Si", 0.6188, 0.3733, 0.3962], ["O", 0.7065, 0.3158, 0.4826], ["Si", 0.4078, 0.2166, 0.3767], ["O", 0.8361, 0.0525, 0.5797], ["Si", 0.0823, 0.5125, 0.6161], ["Ba", 0.0882, 0.8563, 0.6947], ["Si", 0.199, 0.1382, 0.7368], ["N", 0.1495, 0.1569, 0.6113], ["Si", 0.3419, 0.6417, 0.11], ["N", 0.6373, 0.9851, 0.6657], ["N", 0.1637, 0.3571, 0.4052], ["O", 0.4609, 0.093, 0.3878], ["O", 0.7881, 0.3853, 0.0807], ["O", 0.5963, 0.9414, 0.3179], ["Si", 0.5044, 0.7685, 0.4873], ["O", 0.2481, 0.89, 0.0708], ["N", 0.4884, 0.4846, 0.8702], ["Si", 0.4848, 0.4303, 0.7433], ["N", 0.4262, 0.8724, 0.4379], ["O", 0.5803, 0.3412, 0.7212], ["Si", 0.3472, 0.2341, 0.8271], ["O", 0.8217, 0.5811, 0.1722], ["N", 0.7704, 0.5166, 0.785], ["O", 0.4249, 0.9839, 0.6232], ["O", 0.1054, 0.8082, 0.915], ["N", 0.6812, 0.4135, 0.2855], ["Ba", 0.3187, 0.6544, 0.7207], ["Si", 0.4653, 0.967, 0.339], ["O", 0.3556, 0.4543, 0.4798], ["O", 0.4172, 0.2197, 0.9348], ["Si", 0.3381, 0.9211, 0.5404], ["Si", 0.8486, 0.4627, 0.6952], ["O", 0.6913, 0.002, 0.9726], ["Ba", 0.1497, 0.9359, 0.3336], ["Ba", 0.5258, 0.1811, 0.6088], ["Si", 0.2368, 0.3823, 0.7507], ["N", 0.6293, 0.7511, 0.4367], ["O", 0.2176, 0.4864, 0.8241], ["O", 0.8204, 0.3313, 0.6675], ["N", 0.9527, 0.2267, 0.1297], ["Ba", 0.6519, 0.3415, 0.9056], ["O", 0.5205, 0.2854, 0.3985], ["O", 0.9782, 0.392, 0.2985], ["Si", 0.673, 0.3455, 0.1675], ["Ba", 0.0744, 0.5777, 0.9271], ["O", 0.8183, 0.0374, 0.7924], ["O", 0.567, 0.4851, 0.4491], ["N", 0.2467, 0.6706, 0.0196], ["Ba", 0.9638, 0.1848, 0.6959], ["Ba", 0.7864, 0.8138, 0.0498], ["N", 0.2568, 0.0075, 0.4786], ["Si", 0.804, 0.0475, 0.9296], ["Si", 0.5235, 0.5945, 0.9348], ["N", 0.0001, 0.4511, 0.0926], ["O", 0.4579, 0.8766, 0.0244], ["O", 0.4996, 0.7136, 0.8731], ["O", 0.5633, 0.3767, 0.1036], ["Si", 0.3705, 0.8753, 0.1312], ["O", 0.1108, 0.6325, 0.6526], ["Si", 0.7675, 0.6034, 0.8891], ["N", 0.3719, 0.3425, 0.7401], ["Si", 0.0144, 0.3418, 0.1726], ["Ba", 0.8325, 0.6105, 0.3581], ["N", 0.3961, 0.9689, 0.2215], ["Si", 0.2189, 0.1355, 0.4971], ["O", 0.497, 0.9104, 0.812], ["O", 0.1187, 0.0541, 0.7996], ["O", 0.3371, 0.544, 0.1936], ["Si", 0.2599, 0.3664, 0.5071], ["O", 0.9046, 0.9836, 0.9826], ["Ba", 0.0826, 0.0747, 0.0033], ["Ba", 0.3516, 0.3745, 0.0806], ["O", 0.7795, 0.727, 0.8533], ["Ba", 0.5502, 0.5966, 0.2494], ["N", 0.3237, 0.2362, 0.4936], ["Si", 0.685, 0.8476, 0.3554], ["O", 0.831, 0.8703, 0.6346], ["O", 0.9931, 0.9134, 0.4893], ["N", 0.4823, 0.5321, 0.6511], ["O", 0.1415, 0.2975, 0.1922], ["Si", 0.4599, 0.526, 0.5203], ["O", 0.6556, 0.5939, 0.9643], ["O", 0.8638, 0.5669, 0.973], ["Si", 0.444, 0.8311, 0.8998], ["O", 0.0311, 0.5048, 0.4893], ["O", 0.1553, 0.1527, 0.3707], ["O", 0.7872, 0.909, 0.4196], ["N", 0.2013, 0.2598, 0.817], ["Si", 0.523, 0.9191, 0.6828], ["O", 0.5137, 0.7953, 0.6245], ["N", 0.7068, 0.213, 0.1464], ["Ba", 0.6904, 0.685, 0.6589], ["O", 0.2745, 0.8277, 0.6052], ["O", 0.9335, 0.32, 0.4874], ["Si", 0.2201, 0.7949, 0.9726], ["O", 0.3756, 0.7525, 0.1814], ["O", 0.737, 0.7864, 0.2523], ["N", 0.1869, 0.4138, 0.6209], ["Si", 0.8701, 0.9345, 0.5172], ["O", 0.9815, 0.4692, 0.6998], ["Si", 0.0308, 0.3905, 0.4183], ["Si", 0.2043, 0.2629, 0.3048], ["O", 0.4387, 0.6517, 0.4763]]}, "structure_after_r2scan": {"lattice_angstrom": [[12.232, 0.153, 0.353], [0.153, 12.573, -0.412], [0.353, -0.412, 12.208]], "sites_fractional": [["O", 0.8184, 0.5104, 0.5579], ["Ba", 0.519, 0.1116, 0.0679], ["N", 0.3496, 0.2372, 0.2691], ["O", 0.4664, 0.6392, 0.0436], ["Si", 0.83, 0.2092, 0.0847], ["O", 0.8286, 0.1691, 0.9475], ["Si", 0.7602, 0.9742, 0.6676], ["Si", 0.8164, 0.3781, 0.5351], ["Si", 0.8751, 0.4547, 0.0835], ["O", 0.3055, 0.1463, 0.7495], ["O", 0.3407, 0.7931, 0.8988], ["Si", 0.6142, 0.3734, 0.3946], ["O", 0.7123, 0.3366, 0.4762], ["Si", 0.4151, 0.2129, 0.3824], ["O", 0.8313, 0.0281, 0.5612], ["Si", 0.0862, 0.5284, 0.6055], ["Ba", 0.0676, 0.8605, 0.6982], ["Si", 0.1716, 0.1709, 0.7313], ["N", 0.1288, 0.1871, 0.6048], ["Si", 0.3486, 0.6549, 0.1237], ["N", 0.6286, 0.9869, 0.662], ["N", 0.1678, 0.3502, 0.3987], ["O", 0.4707, 0.0934, 0.403], ["O", 0.7902, 0.3481, 0.0814], ["O", 0.6076, 0.9309, 0.3305], ["Si", 0.4938, 0.7686, 0.4872], ["O", 0.2694, 0.8988, 0.0825], ["N", 0.5141, 0.5026, 0.8606], ["Si", 0.4786, 0.4361, 0.7433], ["N", 0.4228, 0.8772, 0.4449], ["O", 0.5738, 0.3436, 0.7124], ["Si", 0.3152, 0.2578, 0.8312], ["O", 0.8211, 0.5462, 0.1683], ["N", 0.7772, 0.5647, 0.781], ["O", 0.4141, 0.9863, 0.6423], ["O", 0.1289, 0.8267, 0.9296], ["N", 0.6582, 0.3954, 0.2702], ["Ba", 0.3022, 0.6707, 0.7128], ["Si", 0.476, 0.9675, 0.3502], ["O", 0.353, 0.4549, 0.4605], ["O", 0.3711, 0.2321, 0.9409], ["Si", 0.3303, 0.9317, 0.5538], ["Si", 0.8553, 0.4939, 0.6915], ["O", 0.6784, 0.0113, 0.9509], ["Ba", 0.1779, 0.9223, 0.3389], ["Ba", 0.5033, 0.1768, 0.619], ["Si", 0.2231, 0.4082, 0.7513], ["N", 0.6195, 0.7391, 0.4314], ["O", 0.1969, 0.5199, 0.8184], ["O", 0.8188, 0.3637, 0.6702], ["N", 0.9552, 0.2045, 0.1303], ["Ba", 0.6765, 0.3599, 0.8841], ["O", 0.5226, 0.2838, 0.4136], ["O", 0.9829, 0.3809, 0.2962], ["Si", 0.6654, 0.3128, 0.1588], ["Ba", 0.0636, 0.5934, 0.9636], ["O", 0.8172, 0.0302, 0.7752], ["O", 0.5648, 0.4911, 0.4467], ["N", 0.2363, 0.6829, 0.0575], ["Ba", 0.9339, 0.1823, 0.6752], ["Ba", 0.7442, 0.8411, 0.0523], ["N", 0.2554, 0.0197, 0.4963], ["Si", 0.7997, 0.0419, 0.9139], ["Si", 0.5436, 0.6088, 0.9334], ["N", 0.0063, 0.4191, 0.0886], ["O", 0.482, 0.8761, 0.0324], ["O", 0.5477, 0.7246, 0.8701], ["O", 0.5669, 0.3335, 0.0782], ["Si", 0.3891, 0.8812, 0.1413], ["O", 0.1092, 0.6505, 0.6313], ["Si", 0.7937, 0.5977, 0.9144], ["N", 0.3594, 0.3641, 0.759], ["Si", 0.0202, 0.3169, 0.1697], ["Ba", 0.8704, 0.6194, 0.3419], ["N", 0.4128, 0.9763, 0.2329], ["Si", 0.2142, 0.1456, 0.4993], ["O", 0.4922, 0.914, 0.8196], ["O", 0.0923, 0.0851, 0.7884], ["O", 0.3579, 0.5584, 0.1999], ["Si", 0.2598, 0.3709, 0.4999], ["O", 0.8915, 0.9694, 0.964], ["Ba", 0.0764, 0.0522, 0.9932], ["Ba", 0.3506, 0.377, 0.1038], ["O", 0.8624, 0.6994, 0.945], ["Ba", 0.5839, 0.5923, 0.2314], ["N", 0.3211, 0.2419, 0.4963], ["Si", 0.6845, 0.8262, 0.3536], ["O", 0.8238, 0.8557, 0.6269], ["O", 0.0002, 0.8863, 0.4833], ["N", 0.4606, 0.5263, 0.6476], ["O", 0.1497, 0.2731, 0.1891], ["Si", 0.4474, 0.5274, 0.5142], ["O", 0.6693, 0.605, 0.9807], ["O", 0.8545, 0.49, 0.9569], ["Si", 0.4663, 0.8275, 0.9063], ["O", 0.0368, 0.5079, 0.4793], ["O", 0.1652, 0.1447, 0.3678], ["O", 0.8009, 0.8647, 0.4078], ["N", 0.1751, 0.2935, 0.8114], ["Si", 0.5164, 0.9216, 0.6874], ["O", 0.5037, 0.7997, 0.6265], ["N", 0.7088, 0.1836, 0.1483], ["Ba", 0.6451, 0.6461, 0.6474], ["O", 0.2609, 0.842, 0.6115], ["O", 0.9355, 0.3287, 0.4885], ["Si", 0.234, 0.7968, 0.9935], ["O", 0.3842, 0.766, 0.1949], ["O", 0.7307, 0.7614, 0.2413], ["N", 0.1904, 0.4322, 0.6157], ["Si", 0.8731, 0.906, 0.5075], ["O", 0.986, 0.4932, 0.6928], ["Si", 0.0349, 0.3882, 0.4144], ["Si", 0.2127, 0.2473, 0.3009], ["O", 0.4262, 0.6551, 0.4886]]}, "run_times": ["r²SCAN and HSE06 on the channel in our DFT code, 2 runs (3 to 12 atoms): 10 to 58 s each on 16 vCPUs (AMD EPYC).", "melt, quench and vibrations of the glass with PET-MAD, 6 runs (114 atoms): 2,363 to 2,524 s each on 4 vCPUs (AMD EPYC).", "r²SCAN relaxation of the glass in our DFT code, 6 runs (114 atoms): 222 to 1,171 s each on 16 vCPUs (AMD EPYC, Intel Xeon).", "levels of the glass in our DFT code, once with HSE06 and twice with dielectric-dependent PBE0, 6 runs (114 atoms): 201 to 452 s each on 16 vCPUs (AMD EPYC).", "melt and quench of the film with PET-MAD, 16 runs (143 atoms): 2,017 to 3,082 s each on 4 vCPUs (AMD EPYC).", "relaxation of the sheet on the film with PET-MAD and D3, 16 runs (179 atoms): 481 to 896 s each on 4 vCPUs (AMD EPYC).", "r²SCAN+rVV10 relaxation of the stack in our DFT code, 16 runs (179 atoms): 82 to 290 s each on 16 vCPUs (AMD EPYC, Intel Xeon)."]}